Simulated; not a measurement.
{"formula": "RbSr2PuO5", "space_group": "Immm", "property": "relaxed structure and formation energy", "method": {"name": "r²SCAN", "program": "dft", "known_error": "On compounds of Pa to Cm in our tests, with or without rVV10, it missed over 50 measured formation enthalpies by 0.07 to 0.08 eV per atom and 147 volumes by 2.2% on average."}, "notes": ["A learned potential took the relaxation's first steps, and DFT finished it. No distortion of lower symmetry was looked for, except any that an order of spins or orbitals brings, so the crystal may be unstable against one.", "The values with spin–orbit coupling rest on a further run, with no atom moved and the spins started along c. All the others leave it out. With Pa to Cm we haven't tested the coupling's effect on the formation energy against measurement, and it can differ much between functionals and between programs.", "The hull is built from a list of measured and predicted phases of these elements, in the same method. Most of those were relaxed by a learned potential and then loosely by DFT, which in a few left the potential's cell as it was.", "In our tests the cohesive energies of Th to Cm missed by up to 1 eV per atom.", "The density takes Pu's mass number as 244.", "A label such as O1 counts that element's sites, in the structure's order.", "The formation energy is relative to bcc Rb, fcc Sr (ferromagnetic in r²SCAN, unlike the real metal; the moments lower that metal by about 8 meV per Sr atom), distorted δ-Pu (not its usual form, antiferromagnetic in r²SCAN, unlike the real metal) and O₂ molecules.", "Our list of phases has no other structure of this formula, so none was compared.", "A partly filled 5f shell has several states in r²SCAN, and a calculation can end in one that is up to 0.1 eV per atom above the lowest, with another gap and another ranking of the magnetic orders.", "The moments on plutonium are the spins alone, without the orbital moment, which opposes the spin and is usually as large or larger. The real moments on plutonium, and their order, may be quite different, or they may vanish.", "Plutonium has no stable isotope, so this crystal is radioactive.", "Its gap is called direct or indirect in the zone of the magnetic cell, which is twice as large as the crystal's primitive cell and folds its bands. r²SCAN puts the filled 5f levels of plutonium too high and the empty ones too low, so the real gap may be much wider than r²SCAN's, as it was by 1.5 to 2 eV in our tests of three dioxides.", "r²SCAN can choose the wrong magnetic order, or give one to a crystal that really has none."], "caution": "Some of these results are doubtful; see the notes after them.", "values": {"formation_energy_eV_per_atom": -2.881, "energy_above_hull_meV_per_atom": 17, "cohesive_energy_eV_per_atom": 5.3, "band_gap_eV": 1.09, "gap_is_direct": false, "least_direct_gap_eV": 1.16, "density_g_per_cm3": 6.06, "volume_Å3_per_atom": 17.81, "magnetic_order": "antiferromagnetic", "kind_of_order_is_decided_in_this_method": false, "net_moment_μB_per_formula_unit": 0.0, "formation_energy_with_spin_orbit_eV_per_atom": -2.921, "band_gap_with_spin_orbit_eV": 1.08, "dimensions_of_bonding": 3, "is_polar": false, "nearest_neighbours_Å": {"Pu–O": 2.12, "Sr–O": 2.42, "Rb–O": 3.17}, "neighbours": {"Rb": "10 O (2 at 3.17 and 8 at 3.22 Å)", "Sr": "7 O (2 at 2.42, 1 at 2.60 and 4 at 2.76 Å)", "Pu": "6 O (4 at 2.12 and 2 at 2.16 Å) [PuO₆ octahedron, angles 82 to 98°]", "O1": "2 Pu at 2.16 Å (180° apart), 2 Sr at 2.60 Å and 2 Rb at 3.17 Å", "O2": "1 Pu at 2.12 Å, 3 Sr (1 at 2.42 and 2 at 2.76 Å) and 2 Rb at 3.22 Å"}, "shortest_distances_of_other_pairs_Å": {"Sr–Pu": 3.38, "Rb–Pu": 3.84, "Sr–Sr": 3.89, "Rb–Sr": 3.9}, "lowest_mixture_of_other_formulas": [{"formula": "Rb3Sr2PuO6", "space_group": "C2/m", "share_of_atoms": 0.444, "formation_energy_eV_per_atom": -2.55, "structure_is_from": "Alexandria"}, {"formula": "Sr3PuO6", "space_group": "R-3", "share_of_atoms": 0.247, "formation_energy_eV_per_atom": -3.073, "structure_is_from": "Alexandria"}, {"formula": "Sr2PuO4", "space_group": "Pbam", "share_of_atoms": 0.173, "formation_energy_eV_per_atom": -3.273, "structure_is_by_analogy": true}, {"formula": "Sr2Pu2O7", "space_group": "P-1", "share_of_atoms": 0.136, "formation_energy_eV_per_atom": -3.243, "structure_is_by_analogy": true}], "energy_above_that_mixture_meV_per_atom": 17}, "structure": {"cell": {"a": 4.321, "b": 6.339, "c": 11.705}, "sites": [["Rb", "2a", 0, 0, 0], ["Sr", "4j", 0.5, 0, 0.2775], ["Pu", "2c", 0.5, 0.5, 0], ["O", "2d", 0.5, 0, 0.5], ["O", "8l", 0, 0.2203, 0.3635]], "relaxed_in": "r²SCAN", "before_relaxation": {"source": "a calculated one from the Alexandria database", "space_group": "Immm", "cell": {"a": 4.325, "b": 6.402, "c": 11.803}, "sites": [["Rb", "2a", 0, 0, 0], ["Sr", "4j", 0.5, 0, 0.2773], ["Pu", "2c", 0.5, 0.5, 0], ["O", "2d", 0.5, 0, 0.5], ["O", "8l", 0, 0.2199, 0.3639]]}}, "notes_on_the_results": {"notes": ["A run with spin–orbit coupling can settle in several states, so it was started both afresh and from the saved density of a run without the coupling. The start from the density gives the values with the coupling, since it ended 84 meV per Pu atom below the fresh start, which had a gap of 0.84 eV. These starts can't rule out a still lower state. Each run that read the density was on the DFT code, and its time includes a repeat of the run that saved it.", "Through its 7 O, Sr shares faces with 2 Pu, edges with 6 Sr, and corners with 1 Sr and 2 Pu. Through its 6 O, Pu shares faces with 4 Sr, and corners with 4 Sr and 2 Pu (Pu–O–Pu 180°). That count leaves out Rb.", "The magnetic order is undecided, since the lowest states are too close to rank with confidence.", "In its magnetic order, a distortion strains the crystal by up to 0.6% and shifts atoms by up to 0.05 Å, which is averaged out in the structure that is given. Before that averaging, Pu has 6 O (2 at 2.11, 2 at 2.14 and 2 at 2.16 Å)."]}, "run_times": {"relaxation_and_ground_state": ["The learned potential PET-OMat, first guess at the structure, which DFT may not use (9 atoms): 7 s on 4 vCPUs (AMD EPYC).", "r²SCAN single point, 7 runs: from 8 s (9 atoms, 120 k-points, light settings) to 93 s (9 atoms, 360 k-points, spin-polarised) on 4 vCPUs (Intel Xeon), summing to 4.2 min.", "r²SCAN single point, 11 runs (spin-polarised): from 5 s to 75 s (both of those: 18 atoms, 64 k-points, light settings) on 16 vCPUs, summing to 5.8 min.", "r²SCAN relaxation, 2 runs (spin-polarised): 43 s (9 atoms, 120 k-points, 7 steps) and 1.9 min (18 atoms, 36 k-points, 12 steps) on 16 vCPUs (Intel Xeon).", "r²SCAN single point with band energies, 3 runs (18 atoms, spin-polarised): from 31 s (25 k-points, bands at 11 k-points) to 58 s (135 k-points, bands at 74 k-points) on 16 vCPUs (Intel Xeon), summing to 2.1 min.", "r²SCAN+SOC single point with band energies, 2 runs (18 atoms, 25 k-points): 1.9 min (bands at 11 k-points) and 7.5 min (with a search for the band edges over many further k-points) on 16 vCPUs (Intel Xeon).", "r²SCAN+SOC single point with band energies (18 atoms, 25 k-points, bands at 11 k-points): 8.4 min on 4 vCPUs (Intel Xeon).", "Together these used 6.2 vCPU-hours."]}}